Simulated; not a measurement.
{"formula": "LiMnFeF6", "space_group": "P321", "property": "surface energy and band edges", "of": {"face": "(1 0 -1 1)", "terminations": ["F, with Li at 0.44 Å and Mn at 0.98 Å beneath it as cut", "F, with Mn at 0.98 Å beneath it as cut"]}, "method": {"name": "r²SCAN+U (U = 1.7 eV on Mn and 2.5 eV on Fe) on a slab", "program": "dft"}, "notes": ["The cut isn't flat, but goes round some atoms.", "The cut breaks 7.7 Mn–F (2.07 to 2.12 Å) and 6.4 Li–F (1.97 to 2.15 Å) bonds per nm², for the two new faces together.", "The slab's two sides differ, so its energy and stress are their means, and any pair of numbers is in the order of the terminations.", "With a U, the d or f electrons at a face may have several states, and no other was sought.", "The slab is bare and stoichiometric. A learned potential (PET-OMat) chose its cut.", "The remaining notes are on the crystal's structure and ground state.", "In our tests on five chlorides and bromides, the gap in r²SCAN with a U was up to 1.5 eV too narrow. We have tested no fluoride, whose gap may be several eV too narrow.", "r²SCAN+U can choose the wrong magnetic order, or give one to a crystal that really has none."], "caution": "Some of these results are doubtful; see the notes after them.", "values": {"mean_surface_energy_J_per_m2": null, "ionisation_energy_eV": null, "electron_affinity_eV": null}, "structure": {"cell": {"a": 8.715, "c": 4.721}, "sites": [["Li", "3e", 0.2959, 0, 0], ["Mn", "3f", 0.6367, 0, 0.5], ["Fe", "1b", 0, 0, 0.5], ["Fe", "2d", "1/3", "2/3", 0.9997], ["F", "6g", 0.0993, 0.8849, 0.7271], ["F", "6g", 0.1213, 0.5415, 0.7697], ["F", "6g", 0.2213, 0.7689, 0.2265]], "relaxed_in": "r²SCAN+U (U = 1.7 eV on Mn and 2.5 eV on Fe)", "starting_structure": "a calculated one from the Materials Project", "slab": {"atoms": 135, "thickness_A": 20.0, "surface_cell": {"a": 8.71, "b": 9.91, "gamma": 63.9}}}, "ground_state": {"method": "r²SCAN+U", "program": "dft", "energy_above_hull_meV_per_atom": 12, "magnetic_order": "ferrimagnetic"}, "notes_on_the_results": {"notes": ["As cut, the slab has an electric field inside, from a polar cut or from charge that passes between its sides, and it wasn't relaxed. Another termination of this face needn't have one. Such a field tilts a slab's levels, and makes its energy depend on its thickness. So its figures are unreliable, and none is given as a value.", "The remaining notes are on the crystal's structure and ground state.", "The crystal lies 12 meV per atom above another structure of this formula, one from the Materials Project in space group P321 too but with its atoms arranged differently."], "on_the_method": {"known_error": "None applies, since it gives no value."}}, "run_times": {"this_property": ["The learned potential PET-OMat, first guess at the structure, which DFT may not use (27 atoms): 7 s on 4 vCPUs (Intel Xeon).", "The learned potential PET-OMat, screening and relaxations of candidate slabs, 7 runs: from 12 s (at most 96 atoms) to 12 min (at most 200 atoms, 9 faces) on 16 vCPUs (AMD EPYC), summing to 24 min.", "r²SCAN+U single point, 13 runs (spin-polarised): from 22 s (54 atoms, 6 k-points, cell with vacuum) to 22 min (135 atoms, 48 k-points, cell with vacuum) on 16 vCPUs, summing to 69 min.", "r²SCAN+U single point, 4 runs (spin-polarised): from 35 s (27 atoms, 60 k-points) to 6.3 min (81 atoms, 10 k-points, cell with vacuum) on 4 vCPUs, summing to 9.0 min.", "r²SCAN+U single point, 3 runs (spin-polarised, cell with vacuum): from 13 min (135 atoms, 42 k-points) to 41 min (162 atoms, 36 k-points) on 32 vCPUs, summing to 84 min.", "r²SCAN+U single point, 2 runs (27 atoms, spin-polarised): 13 s (714 k-points) and 14 s (756 k-points) on one H100 GPU.", "r²SCAN+U relaxation in a fixed cell, 4 runs (8 k-points, spin-polarised, cell with vacuum): from 69 s (54 atoms, 6 steps) to 4.5 min (135 atoms, 6 steps) on 16 vCPUs, summing to 9.9 min.", "r²SCAN+U single point with band energies, 2 runs (bands at 22 k-points, spin-polarised, cell with vacuum): 2.6 min (81 atoms, 15 k-points) and 4.1 min (135 atoms, 10 k-points) on 16 vCPUs (AMD EPYC).", "r²SCAN+U single point with band energies (27 atoms, 36 k-points, bands at 1 k-point, spin-polarised): 33 s on 4 vCPUs (Intel Xeon).", "HSE06 single point with band energies (27 atoms, 36 k-points, bands at 5 k-points, spin-polarised): 1.9 min on 16 vCPUs (AMD EPYC).", "HSE06 single point, 2 runs (spin-polarised, cell with vacuum): 2.7 min (81 atoms, 3 k-points) and 2.9 min (54 atoms, 6 k-points) on 16 vCPUs (AMD EPYC).", "Together these used 77 vCPU-hours and 27 s of an H100.", "These runs were for 6 cuts of its faces together."]}}